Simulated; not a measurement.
{"film": "amorphous In–Sn oxide (In:Sn = 9:1)", "atoms_in_a_cell": {"In": 54, "Sn": 6, "O": 93}, "method": "Plane-wave PAW calculations in our DFT code, on periodic amorphous cells of 52 to 72 metal atoms, which a learned potential quenched and r²SCAN relaxed. The other methods are single points there, and the nuclei are at rest. DD-PBE0 has 1/ε∞ of exact exchange, and HISS is a double range-separated hybrid. DD-RSH-CAM has Thomas and Fermi's range here, counting any filled outer d shells, which isn't fitted to ε(q) as the published method's is. In the gaps that share is 0.242 and that range 1.28 Å⁻¹, while for ε∞ DD-PBE0's share is 1.11 over r²SCAN's ε∞ of the cell. The structures are from the one k-point (¼, ¼, ¼), and the levels and masses from a 2×2×2 mesh that includes Γ. Permittivities are by perturbation theory, with the field on a shifted 2×2×2 mesh in r²SCAN, and at that one k-point in DD-PBE0, which lowered a hybrid's ε∞ by 1% in a cell of InGaZnO₄. The middle of the smooth cutoff is at 540 eV, or 510 in the hybrids and 570 in TASK, and the ageing's trials were at 330.", "film's_making": "The film is modelled by 6 cubic and periodic cells of 153 atoms, with no surface and no hydrogen of their own. They're fully oxidised (In at +3, Sn at +4), so no cation dopes them, and they have no carriers. A learned potential cooled each from a melt, at 30 K/ps from 1,900 to 700 K, at no pressure. Its cations began mixed at random, and cells so small can't show whether they would separate. 6 more of this film's cells were dropped for beginning to crystallise. r²SCAN relaxed the cells to zero pressure, though a cube keeps a shear stress, mostly of 1 to 2 GPa, and aged them: it put a vacancy (neutral, and +2) or a proton at each O, or a hydride beside each metal atom, relaxed, undid that and relaxed again, and kept forms that were over 0.04 eV lower with no O–O or metal–metal bond. A wider search can still find lower ones. A sputtered or ALD film isn't made so, and its structure may differ.", "definitions": "The gap is from the highest filled level to the lowest empty one. The former is a localised tail state, so it isn't a Tauc gap. An edge's zero is the electrostatic potential within 0.5 Å of the O nuclei, less the free atom's, as a mean. It depends on the PAW datasets, so only changes between films in one method mean anything. Those aren't band offsets, since the zero moves with O's neighbours, as a core level does. The mass is the mean of three at the conduction band's minimum, with no carriers. The ions' part is harmonic and at fixed strain, and one soft mode can raise it greatly, so a film's is its cells' median. A metal atom is bonded to each O within 2.65 Å for In and 2.6 Å for Sn. The number of atoms that a state is spread over is the inverse of the sum of their shares' squares. Bragg strength is the mean of the three largest |⟨exp(ik·r)⟩|², and crystal-like atoms are counted by Steinhardt's q₆, each for the more ordered of the cations and the anions. A cell that passed 0.35 or 25% was dropped.", "known_errors": "The following tests are of the same methods in amorphous In–Ga–Zn oxides, and not in this film. In one cell of InGaZnO₄, Γ alone gave gaps within 0.05 eV (1.1%) of this mesh's in r²SCAN, TASK, HSE06, PBE0, DD-RSH-CAM and G₀W₀, and finer meshes raised r²SCAN's ε∞ by 0.4%. G₀W₀'s gap there, at Γ, was 21% wider from HSE06 than from r²SCAN. Before any ageing, eight cells of InGaZnO₄ that were three times as large had mean gaps at Γ 11 ± 4% narrower in r²SCAN and 7 ± 2% in HSE06 than eight of 168 atoms (with standard errors). So the gap isn't converged in size, probably since a larger cell holds a deeper tail state. In r²SCAN those cells were 1.3 ± 0.8% denser, and their mean bonds 0.1 to 0.2% longer. For ten cells drawn at random across the films, r²SCAN in VASP (at 600 eV, with its own PAW datasets) gave gaps at Γ 1.2 to 2.7% narrower than our DFT code's, and pressures of 0.8 to 1.1 GPa, which our DFT code's stiffnesses turn into 0.8 to 1.2% more volume. With harder datasets, at 750 eV and Γ alone, one of them had −0.6 GPa.", "lab_check": "Measured amorphous oxides with Sn, Si or Mg were compared with the nearest of our films, or with a mean of two. Films with W, Al, Hf or any other added cation weren't checked, nor were any masses, edges or permittivities. Four densities, of In–Si and In–Sn oxides, were 7.2% off in r²SCAN (root mean square), and their changes by 60% of the measured ones, which misses our bars of 5 and 50%. In–Si's three were 5 to 9% too high and In–Sn's 4% too low, but they were measured in different ways. With no bar set, ours were 16 and 21% denser than an ALD Sn–Zn oxide and SnO₂ from solution. The peaks of nine In–O, Sn–O and Zn–O bond lengths were 0.8% off (root mean square), within our bar of 2%. Against six measured gaps of oxides with Sn or Mg, HSE06's were 17 to 45% too narrow (31% on average), which misses our bar of 15%, r²SCAN's 63% and TASK's 36%, while DD-RSH-CAM's were on average 18% too wide. HISS's and DD-PBE0's were 12 and 15% off, either way (root mean squares). No method gave the changes from film to film better than guessing none, though the papers' ways of reading a gap differ by about as much as their films do. A measured gap is an extrapolated onset, which leaves out the tail states that set these.", "cell": 2, "structure_in_r²SCAN": {"cube's_side_Å": 12.5936, "positions_Å": ["In 11.842 1.044 2.806", "In 10.765 4.826 10.362", "In 5.916 6.987 7.673", "In 11.286 9.006 7.000", "In 11.991 1.693 9.029", "In 4.260 3.186 7.978", "In 3.065 12.495 4.485", "In 8.020 8.420 0.926", "In 8.276 9.031 5.789", "In 2.535 0.260 8.318", "In 0.551 7.518 9.186", "In 5.235 4.112 4.458", "In 12.491 9.131 1.017", "In 9.391 11.872 5.300", "In 10.493 8.726 10.777", "In 0.148 12.417 6.374", "In 6.918 2.938 12.063", "In 8.698 5.586 5.657", "In 1.448 4.106 9.358", "In 0.324 10.454 3.716", "In 0.945 6.579 3.900", "In 2.066 9.497 6.252", "In 3.197 9.069 2.726", "In 3.464 9.177 9.181", "In 8.566 2.216 3.649", "In 2.482 11.947 0.963", "In 7.166 4.174 8.869", "In 6.359 0.657 9.110", "In 8.900 7.111 8.733", "In 2.192 2.487 2.575", "In 5.381 1.665 2.273", "In 6.360 0.994 5.921", "In 0.779 1.500 12.267", "In 11.267 4.239 3.782", "In 10.581 6.533 0.742", "In 7.321 11.989 0.132", "In 7.818 4.819 2.288", "In 5.589 10.460 6.422", "In 2.125 7.255 11.925", "In 6.906 9.504 9.976", "In 3.939 5.785 1.774", "In 11.957 5.256 6.884", "In 4.935 8.949 0.015", "In 3.144 6.124 6.567", "In 0.616 10.730 10.097", "In 1.631 3.179 6.014", "In 10.405 7.664 3.481", "In 9.955 2.968 0.418", "In 9.846 11.255 8.744", "In 0.466 4.819 1.140", "In 7.462 6.134 11.508", "In 11.121 11.966 12.397", "In 3.517 3.130 11.944", "In 4.329 5.812 10.242", "Sn 10.328 2.139 6.449", "Sn 9.715 10.661 2.402", "Sn 6.220 10.818 3.323", "Sn 9.169 1.375 10.277", "Sn 4.153 12.081 10.906", "Sn 5.788 7.307 4.144", "O 5.665 9.238 4.593", "O 10.674 0.106 6.702", "O 10.741 0.031 10.313", "O 11.289 4.747 12.468", "O 12.397 2.119 6.829", "O 6.366 7.268 0.359", "O 8.226 12.322 9.511", "O 6.035 0.138 11.263", "O 7.424 2.412 9.973", "O 6.921 7.375 9.707", "O 9.991 9.644 4.239", "O 0.113 7.154 0.283", "O 11.012 6.960 9.789", "O 5.101 11.920 4.780", "O 1.124 0.787 1.699", "O 8.890 6.646 2.088", "O 7.706 4.191 4.425", "O 10.530 6.079 4.786", "O 1.594 6.032 10.240", "O 3.717 4.079 5.967", "O 0.081 3.134 2.595", "O 2.452 10.352 4.274", "O 9.589 7.673 6.864", "O 6.149 2.379 7.600", "O 9.582 10.381 6.860", "O 2.392 2.305 7.817", "O 7.753 7.315 4.662", "O 4.287 0.852 9.321", "O 3.905 9.669 7.147", "O 2.212 1.847 4.565", "O 2.653 11.268 9.736", "O 9.961 1.999 8.452", "O 11.601 9.963 11.875", "O 1.234 8.790 10.788", "O 1.930 5.575 2.392", "O 1.582 4.937 7.410", "O 11.483 9.882 9.029", "O 1.522 9.163 8.258", "O 9.261 11.314 0.514", "O 5.226 6.275 5.752", "O 11.662 11.059 1.985", "O 10.152 4.144 6.481", "O 1.602 10.150 1.763", "O 10.323 8.722 1.569", "O 3.802 10.797 12.386", "O 9.717 3.643 2.389", "O 6.111 4.665 10.896", "O 3.456 3.809 9.960", "O 5.697 2.090 4.374", "O 8.442 1.382 12.247", "O 5.896 5.621 2.915", "O 9.197 7.454 11.957", "O 8.774 5.283 9.897", "O 3.869 7.110 8.318", "O 0.588 12.036 11.837", "O 3.603 0.495 2.489", "O 4.061 7.893 10.871", "O 0.027 10.193 5.905", "O 12.327 7.225 7.289", "O 8.916 9.354 9.555", "O 2.031 7.472 5.447", "O 6.317 12.151 7.352", "O 7.537 10.959 4.988", "O 9.673 12.526 3.303", "O 7.704 5.737 7.472", "O 1.734 3.256 0.451", "O 4.021 3.621 2.671", "O 0.737 2.405 10.399", "O 0.373 4.754 5.040", "O 10.682 2.250 4.417", "O 5.139 10.456 9.764", "O 2.267 12.077 6.411", "O 0.117 12.445 4.278", "O 12.557 8.392 3.301", "O 2.992 0.894 11.964", "O 11.738 5.905 2.487", "O 8.460 1.326 5.601", "O 5.287 4.985 8.398", "O 11.976 4.255 8.808", "O 7.256 2.667 2.080", "O 3.557 5.339 12.320", "O 5.165 2.455 0.310", "O 6.540 12.397 2.067", "O 0.425 12.466 8.556", "O 6.789 8.903 7.348", "O 5.013 9.822 2.051", "O 8.234 4.480 0.154", "O 3.934 7.246 3.415", "O 11.284 1.325 0.708", "O 10.369 2.829 10.944", "O 6.923 9.866 12.125", "O 7.834 9.854 2.422", "O 3.295 7.856 0.942"], "greatest_shear_stress_from_being_held_cubic_GPa": 2.7}, "network_in_r²SCAN": {"percent_of_atoms_by_their_number_of_bonds": {"In": {"4": 2, "5": 26, "6": 70, "7": 2}, "Sn": {"5": 17, "6": 83}, "O": {"3": 32, "4": 66, "5": 2}}, "bonds'_quartiles_Å": {"In–O": [2.12, 2.176, 2.253], "Sn–O": [2.032, 2.068, 2.101]}, "percent_of_linked_polyhedra_that_share": {"a corner": 68, "an edge": 30, "a face": 2}, "radius_of_a_cell's_widest_void_to_the_nuclei_Å": 2.4, "Bragg_strength": 0.25, "percent_of_crystal-like_atoms": 3, "mean_Bader_charges_e": {"In": 1.94, "Sn": 2.53, "O": -1.29}}, "edge_states_in_HSE06": {"highest_filled": {"atoms_that_it_is_spread_over": 5, "percent_on": {"In": 6, "Sn": 0, "O": 94}}, "lowest_empty": {"atoms_that_it_is_spread_over": 144, "percent_on": {"In": 44, "Sn": 4, "O": 52}}}, "warnings_on_these_values": ["permittivities: soft_polar_mode", "DD-PBE0's ε∞: coarse_field_mesh"], "values": {"gap, in eV": {"r²SCAN": 0.86, "TASK": 1.7, "HSE06": 1.76, "HISS": 2.68, "DD-PBE0": 2.37, "DD-RSH-CAM": 3.03}, "valence edge against a reference at the O atoms, in eV": {"r²SCAN": -10.3, "TASK": -10.81, "HSE06": -10.98, "HISS": -11.99, "DD-PBE0": -11.33, "DD-RSH-CAM": -12.02}, "conduction edge against a reference at the O atoms, in eV": {"r²SCAN": -9.44, "TASK": -9.11, "HSE06": -9.21, "HISS": -9.31, "DD-PBE0": -8.96, "DD-RSH-CAM": -8.98}, "electron's effective mass, in m₀": {"r²SCAN": 0.179, "TASK": 0.227, "HSE06": 0.203}, "optical permittivity ε∞": {"r²SCAN": 4.64, "DD-PBE0": 4.19}, "ions' part of the static permittivity": {"r²SCAN": 14.2}, "density, in g/cm³": {"r²SCAN": 6.98}, "mean In–O bond, in Å": {"r²SCAN": 2.202}, "mean Sn–O bond, in Å": {"r²SCAN": 2.071}, "mean number of bonds of In": {"r²SCAN": 5.72}, "mean number of bonds of Sn": {"r²SCAN": 5.83}, "mean number of bonds of O": {"r²SCAN": 3.7}}, "ageing_in_r²SCAN": {"trials": 339, "distinct_lower_forms_found,_summed_over_their_rounds": 0, "lower_forms_taken": 0, "each_cell's_fall_in_energy_eV": [0.0], "like_trials_afterwards_at_random_sites": 24, "falls_of_over_0.04_eV_in_those": []}, "note_on_the_runs": "A run of the ageing, or of its test, holds up to about 50 relaxations, of which only the longest gives the steps and atoms below. A figure in a warning there is one run's.", "run_times": ["anneals by molecular dynamics, and relaxations with a learned potential, and not DFT, 3 runs (153 atoms): 106 to 863 s each on one shared H100.", "r²SCAN relaxation of the atoms and the volume, in our DFT code (153 atoms): 43 s on 16 vCPUs (AMD EPYC).", "rough r²SCAN relaxations that age the cell, in our DFT code, 113 runs (152 to 154 atoms): 206 to 1,474 s each on 8 vCPUs (AMD EPYC, Intel Xeon).", "permittivities by perturbation theory, in r²SCAN and then DD-PBE0, in our DFT code (153 atoms): 71 s on one H100.", "single points in r²SCAN, TASK, HSE06, HISS, DD-PBE0, DD-RSH-CAM, with the search for lower states, in our DFT code (153 atoms): 9,262 s on 32 vCPUs (Intel Xeon).", "effective masses by perturbation theory, in r²SCAN, TASK and HSE06, in our DFT code (153 atoms): 251 s on 32 vCPUs (AMD EPYC).", "r²SCAN relaxations that test the cell's ageing, in our DFT code (153 atoms): 1,480 s on 16 vCPUs (AMD EPYC)."]}